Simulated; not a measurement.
{"formula": "MnFe3Ir12", "space_group": "P4/mmm", "property": "relaxed structure and formation energy", "method": {"name": "r²SCAN", "program": "dft", "known_error": "On magnetic metals in our tests, it missed measured formation enthalpies by 0.08 eV per atom and volumes by 2% on average. Its competing phases and elements may have used any of our builds. Put on one zero, their energies agreed within 0.13 meV per atom in nine of ten, but about one magnetic run in fifty ended in another state."}, "notes": ["A learned potential took the relaxation's first steps, and DFT finished it. No distortion of lower symmetry was looked for, except any that an order of spins or orbitals brings, so the crystal may be unstable against one.", "The values with spin–orbit coupling rest on a further run, with no atom moved and the spins started along c. All the others leave it out.", "The hull is built from a list of measured and predicted phases of these elements, in the same method. Most of those were relaxed by a learned potential and then loosely by DFT, which in a few left the potential's cell as it was.", "In our tests the cohesive energies of 22 transition metals missed by 0.4 eV per atom on average, and a compound carries its elements' errors in proportion.", "The states at the Fermi level are averaged over about 0.1 eV.", "A label such as Fe1 counts that element's sites, in the structure's order.", "The formation energy is relative to antiferromagnetic δ-Mn (lower in r²SCAN than its usual form), ferromagnetic bcc Fe and fcc Ir.", "Our list of phases has no other structure of this formula, so none was compared.", "r²SCAN puts the magnetic metals Cr, Fe and Co too low in energy beside many of their compounds, so one that has been made can seem unstable, most of all where that element is among its competing phases. In our tests, the formation energies of CoSb, Co₂P, Zr₂Co, HfCo₂, FeGe, FeSi and Cr₃Si lay about 0.1 to 0.2 eV per atom above measured ones, but those of Pt's alloys with Cr or Fe (CrPt₃, FePt, FePt₃ and Fe₃Pt) lay about as far below.", "r²SCAN can give a metal moments that are too large, or that the real one lacks, and can choose the wrong order."], "caution": "Some of these results are doubtful; see the notes after them.", "values": {"formation_energy_eV_per_atom": -0.124, "energy_above_hull_meV_per_atom": 27, "cohesive_energy_eV_per_atom": 6.54, "band_gap_eV": 0.0, "states_at_fermi_level_per_eV_per_atom": 0.79, "unenhanced_sommerfeld_coefficient_mJ_per_K2_per_mol_of_atoms": 1.87, "density_g_per_cm3": 19.0, "volume_Å3_per_atom": 13.82, "magnetic_order": "antiferromagnetic", "kind_of_order_is_decided_in_this_method": false, "net_moment_μB_per_formula_unit": 0.0, "formation_energy_with_spin_orbit_eV_per_atom": -0.131, "band_gap_with_spin_orbit_eV": 0.0, "states_at_fermi_level_with_spin_orbit_per_eV_per_atom": 0.83, "dimensions_of_bonding": 3, "is_polar": false, "nearest_neighbours_Å": {"Fe–Ir": 2.69, "Ir–Ir": 2.69, "Mn–Ir": 2.69}, "neighbours": {"Mn": "12 Ir (4 at 2.69 and 8 at 2.70 Å) [cuboctahedron]", "Fe1 and Fe2": "12 Ir at 2.69 Å [cuboctahedron]", "Ir1": "4 Mn at 2.69 Å and 8 Ir at 2.70 Å [cuboctahedron]", "Ir2, Ir3 and Ir5": "4 Fe at 2.69 Å and 8 Ir at 2.69 Å [cuboctahedron]", "Ir4": "8 Ir (6 at 2.69 and 2 at 2.70 Å), 2 Fe at 2.69 Å and 2 Mn at 2.70 Å [cuboctahedron]"}, "shortest_distances_of_other_pairs_Å": {"Mn–Mn": 3.81, "Fe–Fe": 3.81, "Mn–Fe": 3.82}, "lowest_mixture_of_other_formulas": [{"formula": "MnIr7", "space_group": "Fm-3m", "share_of_atoms": 0.5, "formation_energy_eV_per_atom": -0.144, "structure_is_from": "Alexandria"}, {"formula": "FeIr", "space_group": "Pm-3m", "share_of_atoms": 0.333, "formation_energy_eV_per_atom": -0.2, "structure_is_by_analogy": true}, {"formula": "FeIr7", "space_group": "Fm-3m", "share_of_atoms": 0.167, "formation_energy_eV_per_atom": -0.071, "structure_is_from": "Alexandria"}], "energy_above_that_mixture_meV_per_atom": 27}, "structure": {"cell": {"a": 3.807, "c": 15.257}, "sites": [["Mn", "1a", 0, 0, 0], ["Fe", "1b", 0, 0, 0.5], ["Fe", "2g", 0, 0, 0.2504], ["Ir", "1c", 0.5, 0.5, 0], ["Ir", "1d", 0.5, 0.5, 0.5], ["Ir", "2h", 0.5, 0.5, 0.2504], ["Ir", "4i", 0, 0.5, 0.1254], ["Ir", "4i", 0, 0.5, 0.3751]], "relaxed_in": "r²SCAN", "before_relaxation": {"source": "a calculated one from the Alexandria database", "space_group": "P4/mmm", "cell": {"a": 3.822, "c": 15.281}, "sites": [["Mn", "1a", 0, 0, 0], ["Fe", "1b", 0, 0, 0.5], ["Fe", "2g", 0, 0, 0.252], ["Ir", "1c", 0.5, 0.5, 0], ["Ir", "1d", 0.5, 0.5, 0.5], ["Ir", "2h", 0.5, 0.5, 0.2498], ["Ir", "4i", 0, 0.5, 0.1237], ["Ir", "4i", 0, 0.5, 0.3746]]}}, "notes_on_the_results": {"notes": ["The magnetic order is undecided, since the lowest states are too close to rank with confidence.", "In its magnetic order, a distortion strains the crystal by up to 0.2%, which is averaged out in the structure that is given."]}, "run_times": {"relaxation_and_ground_state": ["The learned potential PET-OMat, first guess at the structure, which DFT may not use (16 atoms): 8 s on 4 vCPUs (Intel Xeon).", "r²SCAN single point, 6 runs (16 atoms, spin-polarised): from 27 s (36 k-points) to 72 s (200 k-points, light settings) on 4 vCPUs (Intel Xeon), summing to 3.9 min.", "r²SCAN single point, 15 runs (spin-polarised): from 10 s (16 atoms, 256 k-points, light settings) to 87 s (32 atoms, 588 k-points) on 16 vCPUs, summing to 6.8 min.", "r²SCAN relaxation, 3 runs (spin-polarised): from 14 s (16 atoms, 196 k-points, 5 steps) to 62 s (32 atoms, 96 k-points, 4 steps) on 16 vCPUs, summing to 92 s.", "r²SCAN single point with band energies (32 atoms, 588 k-points, bands at 112 k-points, spin-polarised): 3.6 min on 16 vCPUs (Intel Xeon).", "r²SCAN single point with density of states (32 atoms, 40 k-points, 320-point k-mesh for the density of states, spin-polarised): 47 s on 16 vCPUs (AMD EPYC).", "r²SCAN+SOC single point with density of states (32 atoms, 40 k-points, 320-point k-mesh for the density of states): 4.8 min on 16 vCPUs (Intel Xeon).", "Together these used 4.9 vCPU-hours."]}}